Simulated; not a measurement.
{"formula": "Ba2Be2O(BO3)2", "space_group": "P-6c2", "property": "refractive index and optical absorption", "method": {"name": "r²SCAN by independent particles, moved to HSE06's gap, without excitons, local fields, phonons or spin–orbit coupling", "program": "dft", "known_error": "In our tests on 54 crystals with direct gaps over 1.2 eV, it missed the refractive index measured below the gap by 3% on average, while Abbe numbers were about a quarter too high, and absorption near the edge was often only half the measured."}, "notes": ["The remaining notes are on the crystal's structure and ground state.", "The gap in r²SCAN is typically 20 to 30% too narrow, by our tests."], "values": {"refractive_index_at_long_wavelengths": 1.71, "electronic_permittivity": 2.93, "refractive_index_at_589_nm": 1.73, "refractive_index_at_589_nm_by_polarisation": {"across c": 1.74, "along c": 1.7}, "birefringence_at_long_wavelengths": 0.033, "birefringence_at_589_nm": 0.034, "abbe_number": 61, "onset_of_direct_absorption_at_1_per_μm_eV": 5.96, "onset_above_band_gap_eV": 0.39, "onset_of_direct_absorption_at_10_per_μm_eV": 6.82, "direct_absorption_at_589_nm_per_μm": 0, "efficiency_of_an_ideal_solar_cell_0.5_μm_thick_by_direct_absorption_percent": 0.0}, "structure": {"cell": {"a": 4.801, "c": 16.165}, "sites": [["Ba", "2a", 0, 0, 0], ["Ba", "2b", 0, 0, 0.25], ["Be", "4h", "1/3", "2/3", 0.0983], ["B", "4i", "2/3", "1/3", 0.1322], ["O", "2c", "1/3", "2/3", 0], ["O", "12l", 0.4135, 0.0224, 0.1337]], "relaxed_in": "r²SCAN", "starting_structure": "a guess, made by putting other elements into another crystal's structure, and relaxing or resizing it with learned potentials"}, "ground_state": {"method": "r²SCAN", "program": "dft", "energy_above_hull_meV_per_atom": 0, "magnetic_order": "none"}, "notes_on_the_results": {"notes": ["Every transition is moved up by 1.08 eV, which makes the least direct gap 5.75 eV, as in HSE06. The band gap in HSE06 is 5.56 eV, and without phonons nothing is absorbed between the two.", "The transition across r²SCAN's least direct gap, at Γ, is weak: its Kane energy 2|p|²/m is 0.63 eV, as a mean over polarisations (0.94 across c and 0.00 along c). That is summed over the 4 transitions within about 0.03 eV of the lowest. The first transition at that point whose mean Kane energy is 1 eV or more lies 1.95 eV higher.", "Some polarisation reaches 1 per μm at 5.85 eV, and at 6.47 eV all of them do, a spread of 0.61 eV. By axis, it is first reached at 5.85 eV across c and 6.47 eV along c.", "Up to 13 eV, the mean ε₂, smoothed by 0.1 eV, has 5 peaks, of which the lowest in energy and the most prominent are 0.86 at 7.1 eV, 2.8 at 9.3 eV, 4.6 at 10.8 eV and 2.7 at 12.5 eV.", "The onsets share the error of HSE06's gap. In our tests on crystals other than halides to which it gave 4 to 6 eV, HSE06 missed 14 measured band gaps by 0.4 eV on average, nearly always too narrow, and 28 edges of absorption by as much, either way."]}, "run_times": {"this_property": ["HSE06 single point with band energies (26 atoms, 32 k-points, bands at 3 k-points): 57 s on 16 vCPUs (Intel Xeon).", "r²SCAN single point with independent-particle optics (26 atoms, 72 k-points, 165 bands, k·p interpolation between the k-points): 93 s on 4 vCPUs (Intel Xeon).", "r²SCAN single point with independent-particle optics (26 atoms, 72 k-points, 1 k-point for the optics, 67 empty bands): 29 s on 4 vCPUs (Intel Xeon).", "Together these used 23 vCPU-minutes."]}}